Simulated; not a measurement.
{"formula": "NiGeTeO6", "space_group": "P-31c", "property": "relaxed structure and formation energy", "method": {"name": "r²SCAN+U (U = 2.4 eV on Ni)", "program": "dft", "known_error": "On oxides and halides with a U in our tests, it missed measured formation enthalpies by 0.03 eV per atom and volumes by 1% on average. Its competing phases and elements may have used any of our builds. Put on one zero, their energies agreed within 0.13 meV per atom in nine of ten, but about one magnetic run in fifty ended in another state."}, "notes": ["A learned potential took the relaxation's first steps, and DFT finished it. No distortion of lower symmetry was looked for, except any that an order of spins or orbitals brings, so the crystal may be unstable against one.", "The values with spin–orbit coupling rest on a further run, with no atom moved and the spins started along c. All the others leave it out.", "The hull is built from a list of measured and predicted phases of these elements, in the same method. Most of those were relaxed by a learned potential and then loosely by DFT, which in a few left the potential's cell as it was.", "The energies of the metals with a U, and of O₂, F₂ and Cl₂, each have a shift that is fitted to measured formation enthalpies.", "Our list of phases has no other structure of this formula, so none was compared.", "In our tests on oxides of divalent Mn or Ni, the gap in r²SCAN with a U was mostly too narrow, by up to 1.8 eV.", "r²SCAN+U can choose the wrong magnetic order, or give one to a crystal that really has none."], "values": {"formation_energy_eV_per_atom": -1.434, "energy_above_hull_meV_per_atom": 18, "band_gap_eV": 2.91, "gap_is_direct": false, "least_direct_gap_eV": 3.29, "density_g_per_cm3": 6.19, "volume_Å3_per_atom": 10.59, "magnetic_order": "antiferromagnetic", "kind_of_order_is_decided_in_this_method": true, "net_moment_μB_per_formula_unit": 0.0, "formation_energy_with_spin_orbit_eV_per_atom": -1.425, "band_gap_with_spin_orbit_eV": 2.92, "dimensions_of_bonding": 3, "is_polar": false, "nearest_neighbours_Å": {"Ge–O": 1.89, "Te–O": 1.93, "Ni–O": 2.13}, "neighbours": {"Ni": "6 O at 2.13 Å [NiO₆ octahedron]", "Ge": "6 O at 1.89 Å [GeO₆ octahedron, angles 84 to 93°]", "Te": "6 O at 1.93 Å [TeO₆ octahedron, angles 82 to 94°]", "O": "1 Ge at 1.89 Å, 1 Te at 1.93 Å and 1 Ni at 2.13 Å"}, "shortest_distances_of_other_pairs_Å": {"Ni–Ge": 3.63}, "lowest_mixture_of_other_formulas": [{"formula": "NiTeO4", "space_group": "P2_1/c", "share_of_atoms": 0.667, "formation_energy_eV_per_atom": -1.219, "structure_is_from": "the Materials Project"}, {"formula": "GeO2", "space_group": "P4_2/mnm", "share_of_atoms": 0.333, "formation_energy_eV_per_atom": -1.917, "structure_is_from": "the Materials Project"}], "energy_above_that_mixture_meV_per_atom": 18}, "structure": {"cell": {"a": 4.97, "c": 8.908}, "sites": [["Ni", "2b", 0, 0, 0], ["Ge", "2c", "1/3", "2/3", 0.25], ["Te", "2d", "2/3", "1/3", 0.25], ["O", "12i", 0.005, 0.3579, 0.1335]], "relaxed_in": "r²SCAN+U (U = 2.4 eV on Ni)", "before_relaxation": {"source": "a calculated one from the Alexandria database", "space_group": "P-31c", "cell": {"a": 5.031, "c": 9.054}, "sites": [["Ni", "2b", 0, 0, 0], ["Ge", "2c", "1/3", "2/3", 0.25], ["Te", "2d", "2/3", "1/3", 0.25], ["O", "12i", 0.0048, 0.3579, 0.1334]]}}, "notes_on_the_results": {"notes": ["Through its 6 O, Ni shares corners with 6 Ge and 6 Te. Through its 6 O, Ge shares edges with 3 Te, and corners with 6 Ni. Through its 6 O, Te shares edges with 3 Ge, and corners with 6 Ni.", "The formation energy is relative to Ni's fitted energy, diamond Ge, trigonal Te and O₂'s fitted energy.", "The relaxed crystal is itself among the listed phases, one from Alexandria.", "Occupations of the d shells' natural orbitals, out of 1 for each spin, with U = 2.4 eV on Ni: Ni, majority 1.00 × 3, 0.99 × 2 and minority 1.00 × 3, 0.11 × 2.", "The band gap is indirect, from a point near k = (0.67, −0.33, 0.27) to Γ. The least direct gap lies at Γ. Here k is in the reciprocal axes of the conventional cell."]}, "run_times": {"relaxation_and_ground_state": ["The learned potential PET-OMat, first guess at the structure, which DFT may not use (18 atoms): 8 s on 4 vCPUs (Intel Xeon).", "r²SCAN+U single point, 9 runs (18 atoms): from 6 s (75 k-points, light settings) to 77 s (320 k-points, spin-polarised) on 4 vCPUs, summing to 3.5 min.", "r²SCAN+U single point, 5 runs (spin-polarised, light settings): from 12 s (36 atoms, 54 k-points) to 21 s (72 atoms, 24 k-points) on 16 vCPUs (AMD EPYC), summing to 77 s.", "r²SCAN+U relaxation (18 atoms, 75 k-points, spin-polarised, 6 steps): 7 s on 16 vCPUs (AMD EPYC).", "r²SCAN+U single point with band energies (18 atoms, 320 k-points, bands at 71 k-points, spin-polarised): 17 s on 16 vCPUs (AMD EPYC).", "r²SCAN+U single point with band energies, 2 runs (18 atoms, spin-polarised): 19 s (48 k-points, bands at 11 k-points) and 45 s (320 k-points, bands at 10 k-points) on 4 vCPUs.", "r²SCAN+U+SOC single point with band energies (18 atoms, 48 k-points, bands at 11 k-points): 96 s on 16 vCPUs (Intel Xeon).", "Together these used 72 vCPU-minutes."]}}